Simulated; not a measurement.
{"formula": "TiHSeBr", "space_group": "R3m", "property": "spin–orbit splittings at the band edges", "method": {"name": "r²SCAN with spin–orbit coupling", "program": "dft", "known_error": "In our tests on 11 semiconductors with no atom heavier than tellurium, r²SCAN's split-off energies were typically 5% under the measured ones (in Carrier and Wei, arXiv:cond-mat/0403409), while its gaps are usually too narrow, and its spin splittings have had only one test against measurement (Sakano et al., arXiv:1205.3005)."}, "notes": ["The bands, and so the gap, were made self-consistent with spin–orbit coupling, with no atom moved.", "Coordinates of k are in the reciprocal axes of the conventional cell.", "The remaining notes are on the crystal's structure and ground state.", "The gap in r²SCAN+rVV10 is typically 20 to 30% too narrow, by our tests."], "structure": {"cell": {"a": 3.391, "c": 20.27}, "sites": [["Ti", "3a", 0, 0, 0], ["H", "3a", 0, 0, 0.3343], ["Se", "3a", 0, 0, 0.5843], ["Br", "3a", 0, 0, 0.7569]], "relaxed_in": "r²SCAN+rVV10", "starting_structure": "a calculated one from the Alexandria database"}, "values": {"r²SCAN_gap_without_the_coupling_eV": 1.26, "r²SCAN_gap_with_the_coupling_eV": 1.18, "valence_top_at": "near k = (0.08, 0, 1.46)", "conduction_bottom_at": "near k = (0.15, 0.16, 0.02)", "valence_spin_splitting_meV": 130, "conduction_spin_splitting_meV": 16}, "ground_state": {"method": "r²SCAN+rVV10", "program": "dft", "energy_above_hull_meV_per_atom": 26, "magnetic_order": "none"}, "notes_on_the_results": {"notes": ["Without the coupling, neither edge is a threefold level that lies clear of the other bands, so no split-off energy is given.", "Spins at the valence edge: the band's two branches lie 128 meV apart. The edge lies 0.179 Å⁻¹ from the zone-boundary point k = (0, 0, 1.5), where time reversal makes them meet, and 162 meV higher than the band there. That is more than the splitting, so the edge has been moved by something else, and no linear coefficient describes it. Close to that point the band's branches part by 2αk, with α of 0.69 eV Å across [0 0 1] and next to nothing along it, which doesn't count as the edge's.", "Spins at the conduction edge: the band's two branches lie 16 meV apart. The edge is a valley away from the k-points at which time reversal makes them meet, so it has no linear coefficient. Of such points the band comes nearest to the edge at the zone-boundary point k = (0, 0, 1.5), 279 meV higher, near which its branches part by 2αk, with α of 0.07 eV Å across [0 0 1] and next to nothing along it."]}, "run_times": {"this_property": ["r²SCAN single point, 2 runs (4 atoms): 3 s (196 k-points) and 9 s (722 k-points) on 4 vCPUs (Intel Xeon).", "r²SCAN single point with band energies, 3 runs (4 atoms, 196 k-points): from 5 s (bands at 19 k-points) to 11 s (bands at 90 k-points) on 4 vCPUs (Intel Xeon), summing to 24 s.", "r²SCAN+SOC single point with band energies (4 atoms, 196 k-points, with a search for the band edges over many further k-points): 25 s on 4 vCPUs (Intel Xeon).", "Together these used 4.1 vCPU-minutes."]}}